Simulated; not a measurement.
{"series": "Exchange of Br in RhBr3 with a co-reactant, in the gas", "what_changes": "the co-reactant", "about": "These values are gathered from the members' own records, and the series may have further members that aren't given here. A pair of members is compared in the methods that have both. The methods disagree on it if two put it in opposite orders, each by more than any stated margin, and it's otherwise too close to tell if one is within that margin. Signs are counted likewise. A percentage is null where the mean size is within the margin. Agreement between methods doesn't show that they're right.", "quantities": [{"quantity": "the reaction's enthalpy at 298 K, in kJ/mol", "methods_and_checks": ["Single points, in Gaussian bases, on PBE0-D3(BJ) structures, with shared vibrational and spin–orbit terms. CCSD(T) is in a triple-zeta basis, with MP2's correction to quadruple zeta. A member may never have been made. The check that follows covers only the members that are marked as within it. On 30 measured exchange enthalpies (nearly all the mean, per ligand, of replacing all of a centre's halides, methyls or hydrides with HF or water), ωB97M-V is off by a mean of 5 kJ/mol (11%), and passes the marks that were set beforehand."], "members": [{"member": "H2, which leaves H on the centre and gives H–Br", "note": "The methods disagree on the spin of RhBr3: the triplet is lower in PBE0-D3(BJ) and r²SCAN-D4. Every value is for the singlet. The methods disagree on the spin of RhBr3: the quintet is lower in r²SCAN-D4. Every value is for the singlet. The methods disagree on the spin of RhHBr2: the triplet is lower in PBE0-D3(BJ) and r²SCAN-D4. Every value is for the singlet.", "ωB97M-V": 5.6, "PBE0-D3(BJ)": 17.3, "r²SCAN-D4": 32.1, "ωB97M(2)": 23.3, "CCSD(T)": 10.3}, {"member": "SiH4, which leaves H on the centre and gives SiH3–Br", "note": "The methods disagree on the spin of RhBr3: the triplet is lower in PBE0-D3(BJ) and r²SCAN-D4. Every value is for the singlet. The methods disagree on the spin of RhBr3: the quintet is lower in r²SCAN-D4. Every value is for the singlet. The methods disagree on the spin of RhHBr2: the triplet is lower in PBE0-D3(BJ) and r²SCAN-D4. Every value is for the singlet.", "ωB97M-V": -65.2, "PBE0-D3(BJ)": -53.9, "r²SCAN-D4": -42.7, "ωB97M(2)": -48.0, "CCSD(T)": -60.5}, {"member": "NH3, which leaves NH2 on the centre and gives H–Br", "note": "The methods disagree on the spin of RhBr3: the triplet is lower in PBE0-D3(BJ) and r²SCAN-D4. Every value is for the singlet. The methods disagree on the spin of RhBr3: the quintet is lower in r²SCAN-D4. Every value is for the singlet. In ωB97M-V the triplet of RhBr2(NH2) is only 6 kJ/mol higher, which is too little to be sure of its spin.", "ωB97M-V": 40.4, "PBE0-D3(BJ)": 34.6, "r²SCAN-D4": 32.5, "ωB97M(2)": 38.3, "CCSD(T)": 26.9}], "agreement": {"margin": 4.0, "all methods": {"on_each_member's_sign": {"agree": 3, "disagree": 0}, "on_each_pair's_order": {"agree": 2, "disagree": 0, "too_close_to_tell": 1}}, "PBE0-D3(BJ) against ωB97M-V": {"on_each_member's_sign": {"agree": 3, "disagree": 0}, "on_each_pair's_order": {"agree": 3, "disagree": 0}, "mean_difference": 5.73, "mean_absolute_difference_as_percent_of_the_mean_size": 25.9, "mean_absolute_difference_in_changes_between_members_as_percent_of_their_mean_size": 16.6}, "r²SCAN-D4 against ωB97M-V": {"on_each_member's_sign": {"agree": 3, "disagree": 0}, "on_each_pair's_order": {"agree": 2, "disagree": 0, "too_close_to_tell": 1}, "mean_difference": 13.7, "mean_absolute_difference_as_percent_of_the_mean_size": 51.2, "mean_absolute_difference_in_changes_between_members_as_percent_of_their_mean_size": 32.6}, "ωB97M(2) against ωB97M-V": {"on_each_member's_sign": {"agree": 3, "disagree": 0}, "on_each_pair's_order": {"agree": 3, "disagree": 0}, "mean_difference": 10.9, "mean_absolute_difference_as_percent_of_the_mean_size": 33.3, "mean_absolute_difference_in_changes_between_members_as_percent_of_their_mean_size": 18.8}, "CCSD(T) against ωB97M-V": {"on_each_member's_sign": {"agree": 3, "disagree": 0}, "on_each_pair's_order": {"agree": 3, "disagree": 0}, "mean_difference": -1.37, "mean_absolute_difference_as_percent_of_the_mean_size": 20.6, "mean_absolute_difference_in_changes_between_members_as_percent_of_their_mean_size": 17.2}}}]}